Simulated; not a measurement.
{"material": "amorphous SiO₂/largely crystalline HfO₂ with an oxide layer of Sr, at 3.6×10¹⁴ cations/cm²", "family": "thinner and thicker dipole layers between amorphous silica and largely crystalline hafnia", "design": {"dopant": "Sr", "codopant": null, "share": 50, "cations": 4}, "added_cations_1e14_per_cm2": {"Sr": 3.63}, "method": "Learned potentials made this structure. NEP89 quenched the two films, and PET-MAD relaxed them, and then, with every mass set to 25 u, melted the middle of the stack at 5000 K, held it at 3200 K for 4.5 ps, cooled it to 1400 K in 9 ps and then to 100 K, and relaxed it. r²SCAN at 500 eV (PAW, Γ point, dipole correction) then relaxed it for up to 12 steps, towards 0.12 eV/Å. Atoms tagged 0 stayed where the potentials put them, and those tagged 2 moved as one body. The undoped stacks' and crystalline oxides' values were calculated beforehand in the DFT code, with the same PAW files. A threshold shift is the vacuum step of a blank, which is the same stack with a layer of HfO₂, less this stack's. The blank's layer has as many cations as this one. What HSE06 adds to the blank is taken from a blank with eight. No cell was tested for whether bonds still join the silica to the hafnia.", "check_against_measurements": "At this dose the method failed its check. With La, Al and Y, mean shifts from the blank were 0.165 V off, where predicting no shift gives 0.166, though the three came out in the measured order. From the stack with no layer, which wasn't the check's zero, they were 0.05 V off. The measured values were interpolated or scaled from other doses, and the other elements and quantities are unchecked at this one. Measured with Sr alone, in other stacks: the most negative of five caps of unknown dose (Kirsch et al., Applied Physics Letters, 2008), whose shifts were 0.25 to 0.6 V in size (Sivasubramani et al., VLSI Symposium 2007).", "limits": "There is no silicon channel, gate metal or fixed charge, and the layer was put at the interface by hand. The potentials have no explicit long-range electrostatics. PET-MAD's energies favour large dipoles more than r²SCAN's do, so it probably exaggerates differences between layers. The slab's free faces can set its gap. The melt's height is fixed by an assumed volume for each oxide, which the added thickness mostly repeats.", "note": "This is one small glass. Its step scatters from glass to glass by 0.6 to 1.2 V, depending on the layer, so only the mean of many is a prediction. A state's shares are as the DFT code divides it among the atoms, and another division would give other shares.", "zero_of_the_shifts": "The blank only adds HfO₂ to HfO₂, which should shift nothing, yet its vacuum step lies 0.21 ± 0.05 V from that of the stack with no layer, for an unknown cause. So the zero of these shifts is unsure by about that much, and those from the blank were mostly more negative than the measured ones.", "threshold_shift_of_all_cells_V": {"mean": -0.639, "standard_error": 0.076, "cells": 128, "mean_from_the_stack_with_no_layer": -0.425}, "r2SCAN": {"vacuum_step_hafnia_less_silica_eV": -2.814, "slab_gap_eV": 2.488, "highest_filled_state_shares": {"Si": 0.04, "O": 0.94, "Hf": 0.0, "Sr": 0.03}, "lowest_empty_state_shares": {"Si": 0.0, "O": 0.48, "Hf": 0.5, "Sr": 0.02}, "threshold_shift_V": 1.802, "largest_force_left_eV_per_angstrom": 0.089, "dopants": {"Sr": {"effective_coordination_number": 5.23, "oxygen_bond_angstrom": 2.569, "share_of_its_oxygens_on_Si": 0.43, "share_of_its_oxygens_on_Hf": 0.81}}, "Si_O_Si_bridges": 43, "oxygens_on_one_Si": 10, "O_O_bonds": 0}, "structure_from_the_learned_potentials": {"cell_angstrom": [10.5, 10.5, 28.0], "elements": "Si O Si Si Si O O O O Si O O Si O O O O O Si O O Si O O Si Si O Si O Si O O O O Si O O Si O Si O O O Si Si O Si Si Si O Si O O O Si O O O O O O O O Si O O O O O Si O O Hf O Hf O O O O O O Hf O O O Hf Hf O Hf O O Hf Hf Hf O O Hf O Hf O O Hf Hf Hf O Hf O O O Hf O O Hf Hf Hf O O O O O O Hf O O Hf O O O O O O O O O O Hf O O Hf Hf O O O O O Sr O Sr O O Sr Sr", "tags": "00001001110001000001110011011001110110111000011011000011100110111100100022121212221221212222211121112112212222112212212112211122222111111211111111111111", "positions_angstrom": [[8.664, 9.329, 6.355], [10.185, 8.838, 6.294], [7.684, 6.596, 6.208], [7.259, 2.282, 8.634], [8.439, 7.316, 11.791], [2.057, 10.131, 6.276], [5.978, 1.662, 7.84], [9.61, 6.164, 11.876], [7.222, 5.092, 14.933], [2.788, 2.378, 9.172], [9.453, 3.037, 5.361], [3.985, 9.291, 7.751], [4.941, 5.082, 6.381], [9.925, 10.066, 9.811], [10.035, 4.465, 7.61], [1.264, 8.725, 8.339], [8.048, 9.364, 7.875], [1.68, 3.224, 8.407], [7.469, 8.053, 8.674], [4.137, 7.323, 12.198], [3.512, 7.335, 9.569], [8.379, 9.979, 13.146], [6.226, 5.941, 5.865], [8.746, 0.332, 5.744], [5.167, 4.376, 9.337], [3.561, 6.487, 10.932], [8.416, 2.32, 7.518], [9.191, 0.823, 10.512], [4.187, 3.106, 9.36], [5.539, 1.998, 6.294], [4.389, 0.881, 6.024], [7.264, 6.803, 12.848], [0.152, 7.534, 10.15], [7.845, 1.333, 9.782], [3.386, 0.126, 7.065], [2.32, 2.058, 10.697], [0.359, 4.876, 10.0], [2.026, 5.938, 6.228], [8.696, 0.572, 12.029], [3.987, 7.656, 13.763], [6.679, 3.703, 9.292], [6.88, 1.986, 5.371], [7.811, 8.13, 5.606], [4.512, 8.522, 9.052], [0.859, 4.606, 8.524], [10.239, 2.052, 10.643], [0.986, 2.276, 11.636], [1.22, 8.806, 6.718], [0.462, 6.178, 10.938], [4.653, 5.264, 10.633], [9.922, 4.499, 5.981], [8.8, 5.603, 5.586], [1.813, 5.718, 7.829], [5.887, 7.891, 8.533], [6.808, 6.596, 14.4], [0.971, 3.645, 12.478], [5.152, 6.714, 14.492], [4.932, 5.23, 7.984], [3.539, 5.602, 5.762], [1.696, 9.482, 11.032], [1.177, 1.251, 12.909], [0.9, 5.006, 5.465], [4.849, 9.546, 10.207], [0.731, 9.028, 9.862], [7.88, 7.774, 10.302], [9.056, 8.603, 12.606], [4.967, 3.49, 6.07], [1.839, 7.519, 5.975], [9.179, 10.377, 14.518], [8.409, 1.913, 5.947], [7.998, 6.759, 7.822], [3.024, 1.074, 8.309], [6.174, 5.17, 21.113], [7.286, 3.42, 20.823], [5.007, 0.068, 18.319], [10.007, 10.417, 20.625], [7.363, 7.634, 15.536], [7.616, 1.671, 22.637], [5.695, 9.888, 16.516], [4.807, 1.667, 22.589], [10.006, 3.413, 20.621], [3.51, 10.417, 22.212], [8.232, 0.018, 17.372], [2.038, 10.416, 20.82], [7.287, 10.422, 20.823], [10.408, 6.83, 18.416], [0.922, 1.667, 21.102], [9.269, 5.389, 17.576], [0.924, 8.667, 21.105], [2.365, 8.668, 22.635], [2.365, 1.67, 22.628], [8.762, 3.417, 22.21], [0.924, 5.166, 21.103], [0.157, 3.492, 18.227], [0.464, 1.468, 18.843], [4.087, 9.263, 14.004], [6.175, 8.671, 21.111], [4.19, 1.683, 17.128], [7.265, 8.728, 17.179], [8.913, 8.226, 18.208], [4.758, 10.42, 20.629], [1.534, 5.837, 15.363], [2.125, 1.031, 17.319], [8.761, 10.419, 22.212], [7.618, 5.168, 22.639], [1.164, 2.867, 14.347], [10.059, 1.668, 22.581], [4.808, 5.169, 22.588], [2.036, 6.917, 20.821], [6.171, 1.67, 21.112], [4.521, 1.615, 13.686], [10.187, 5.868, 14.762], [3.51, 6.916, 22.213], [3.508, 3.417, 22.212], [9.974, 10.095, 18.464], [10.005, 6.916, 20.621], [4.808, 8.667, 22.585], [2.519, 7.299, 14.382], [2.365, 5.167, 22.634], [0.494, 10.31, 16.828], [5.778, 1.786, 19.056], [8.764, 6.918, 22.213], [7.618, 8.674, 22.638], [0.922, 5.177, 19.081], [4.218, 3.195, 18.557], [1.443, 6.834, 17.087], [4.757, 6.918, 20.628], [10.06, 5.165, 22.578], [4.757, 3.417, 20.63], [2.037, 3.419, 20.816], [10.06, 8.662, 22.581], [2.255, 2.937, 18.178], [0.798, 8.639, 19.048], [3.163, 9.96, 18.103], [4.628, 4.922, 17.923], [5.46, 0.244, 14.606], [2.615, 4.294, 14.673], [7.286, 6.921, 20.828], [8.598, 1.375, 15.802], [9.073, 4.556, 15.725], [6.788, 1.728, 15.306], [6.004, 8.735, 18.808], [0.674, 4.006, 16.319], [9.002, 2.822, 17.196], [2.033, 6.124, 11.42], [3.496, 7.184, 18.476], [6.806, 9.9, 13.45], [1.105, 9.71, 14.2], [9.584, 2.815, 14.664], [1.966, 1.359, 15.396], [3.636, 0.139, 11.712], [4.985, 3.642, 14.837]]}, "structure_after_r2SCAN": {"cell_angstrom": [10.5, 10.5, 28.0], "elements": "Si O Si Si Si O O O O Si O O Si O O O O O Si O O Si O O Si Si O Si O Si O O O O Si O O Si O Si O O O Si Si O Si Si Si O Si O O O Si O O O O O O O O Si O O O O O Si O O Hf O Hf O O O O O O Hf O O O Hf Hf O Hf O O Hf Hf Hf O O Hf O Hf O O Hf Hf Hf O Hf O O O Hf O O Hf Hf Hf O O O O O O Hf O O Hf O O O O O O O O O O Hf O O Hf Hf O O O O O Sr O Sr O O Sr Sr", "tags": "00001001110001000001110011011001110110111000011011000011100110111100100022121212221221212222211121112112212222112212212112211122222111111211111111111111", "positions_angstrom": [[8.664, 9.329, 6.355], [10.185, 8.838, 6.294], [7.684, 6.596, 6.208], [7.259, 2.282, 8.634], [8.481, 7.255, 11.71], [2.057, 10.131, 6.276], [5.978, 1.662, 7.84], [9.674, 6.136, 11.867], [7.344, 4.875, 14.704], [2.801, 2.387, 9.149], [9.453, 3.037, 5.361], [3.985, 9.291, 7.751], [4.941, 5.082, 6.381], [9.953, 10.044, 9.824], [10.035, 4.465, 7.61], [1.264, 8.725, 8.339], [8.048, 9.364, 7.875], [1.68, 3.224, 8.407], [7.469, 8.053, 8.674], [4.239, 7.289, 12.181], [3.511, 7.338, 9.574], [8.374, 9.913, 13.116], [6.226, 5.941, 5.865], [8.746, 0.332, 5.744], [5.182, 4.372, 9.322], [3.606, 6.482, 10.924], [8.416, 2.32, 7.518], [9.18, 0.796, 10.494], [4.199, 3.105, 9.363], [5.539, 1.998, 6.294], [4.389, 0.881, 6.024], [7.284, 6.678, 12.68], [0.176, 7.496, 10.131], [7.834, 1.306, 9.769], [3.386, 0.126, 7.065], [2.323, 2.033, 10.66], [0.412, 4.84, 10.02], [2.026, 5.938, 6.228], [8.659, 0.513, 11.996], [4.132, 7.57, 13.755], [6.693, 3.699, 9.302], [6.88, 1.986, 5.371], [7.811, 8.13, 5.606], [4.512, 8.522, 9.052], [0.859, 4.606, 8.524], [10.215, 2.036, 10.625], [0.989, 2.22, 11.588], [1.22, 8.806, 6.718], [0.516, 6.155, 10.929], [4.678, 5.259, 10.616], [9.922, 4.499, 5.981], [8.8, 5.603, 5.586], [1.813, 5.718, 7.829], [5.887, 7.891, 8.533], [6.964, 6.405, 14.238], [0.995, 3.538, 12.505], [5.323, 6.63, 14.462], [4.932, 5.23, 7.984], [3.539, 5.602, 5.762], [1.68, 9.387, 11.102], [1.207, 1.117, 12.784], [0.9, 5.006, 5.465], [4.86, 9.527, 10.218], [0.745, 8.998, 9.863], [7.914, 7.758, 10.262], [9.057, 8.539, 12.555], [4.967, 3.49, 6.07], [1.839, 7.519, 5.975], [9.291, 10.241, 14.426], [8.409, 1.913, 5.947], [7.998, 6.759, 7.822], [3.024, 1.074, 8.309], [6.397, 4.6, 20.895], [7.509, 2.85, 20.605], [5.237, -0.538, 18.15], [10.23, 9.848, 20.407], [7.731, 7.344, 15.317], [7.839, 1.101, 22.419], [6.024, 9.436, 16.382], [5.03, 1.098, 22.371], [10.229, 2.843, 20.403], [3.733, 9.848, 21.994], [8.541, -0.408, 17.191], [2.261, 9.847, 20.602], [7.51, 9.853, 20.605], [10.577, 6.329, 18.234], [1.145, 1.098, 20.884], [9.233, 5.161, 17.37], [1.147, 8.098, 20.887], [2.589, 8.099, 22.416], [2.588, 1.1, 22.41], [8.985, 2.848, 21.992], [1.147, 4.596, 20.885], [0.466, 2.933, 18.013], [0.78, 0.903, 18.616], [4.157, 9.166, 14.05], [6.398, 8.102, 20.893], [4.427, 1.021, 16.792], [7.565, 8.306, 17.007], [9.136, 7.803, 18.135], [4.981, 9.851, 20.411], [1.686, 5.573, 15.162], [2.352, 0.42, 17.072], [8.984, 9.85, 21.994], [7.841, 4.599, 22.421], [1.25, 2.604, 14.302], [10.283, 1.099, 22.363], [5.031, 4.599, 22.37], [2.259, 6.348, 20.603], [6.395, 1.101, 20.894], [4.596, 1.525, 13.668], [10.314, 5.604, 14.625], [3.733, 6.347, 21.995], [3.731, 2.848, 21.994], [10.258, 9.568, 18.242], [10.228, 6.347, 20.403], [5.031, 8.098, 22.366], [2.682, 7.102, 14.333], [2.588, 4.598, 22.416], [0.827, 9.63, 16.645], [6.007, 1.207, 18.82], [8.987, 6.348, 21.995], [7.841, 8.104, 22.42], [1.057, 4.633, 18.867], [4.517, 2.595, 18.235], [1.668, 6.336, 16.968], [4.98, 6.348, 20.41], [10.283, 4.596, 22.36], [4.98, 2.848, 20.411], [2.26, 2.85, 20.598], [10.283, 8.093, 22.363], [2.563, 2.37, 17.912], [1.056, 8.082, 18.868], [3.419, 9.345, 17.893], [4.927, 4.285, 17.53], [5.445, 0.191, 14.716], [2.754, 4.014, 14.592], [7.509, 6.352, 20.61], [8.649, 1.14, 15.757], [9.18, 4.337, 15.572], [6.841, 1.628, 15.394], [6.243, 8.175, 18.626], [0.788, 3.716, 16.182], [9.212, 2.446, 17.186], [2.076, 6.13, 11.445], [3.716, 6.729, 18.22], [6.833, 9.867, 13.536], [1.05, 9.376, 13.674], [9.648, 2.552, 14.612], [1.975, 1.018, 15.271], [3.704, 0.18, 11.701], [5.148, 3.582, 14.734]]}, "run_times": ["melt and quench of 2 cells with the learned potential PET-MAD, 64 runs (152 atoms): 2,214 to 6,472 s each on 4 vCPUs (AMD EPYC, Intel Xeon).", "r²SCAN relaxation, 128 runs (152 atoms): 79 to 532 s each on 16 vCPUs (AMD EPYC, Intel Xeon).", "HSE06 single point, 4 runs (152 atoms): 392 to 471 s each on 16 vCPUs (AMD EPYC)."]}